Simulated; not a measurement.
{"formula": "C6H14N4S2", "space_group": "P-1", "property": "orbital make-up of the electronic states", "method": {"name": "r²SCAN+rVV10, with Löwdin's projections of the states", "program": "our DFT code", "known_error": "In our tests on 61 crystals, our DFT code and VASP agreed within 0.05 eV on a centre and 1 point on a share nine times in ten, but another choice of orbitals often changes a share by 10 to 60% of itself, and typically moves a centre by 0.1 eV, or by 0.3 for an early metal's d and 0.7 for a metal's p."}, "notes": ["Our DFT code projects the states on free atoms' orbitals, made orthogonal by Löwdin's method, and our own script averages over energy, so counts and shares are approximate.", "A shell's centre is the mean energy of the middle 80% of its filled states, over all its element's atoms, and its marks are the means around their 10% and 90% points. Its count includes its share of the bonds, so a formally empty shell has one too.", "What a shell has below the lowest energy that is counted, as in the 2s bands of N, O and F, is left out, so its count can be short.", "Energies are from the valence-band top, and states are counted down to −12 eV. A shell may have gaps between its marks, so its centre is a mean and needn't be a level. Weight in a distant band can pull a mark far out, and the centre too.", "The shares of the highest filled and the lowest empty state are means over any states that are degenerate with them. Those within 0.3 eV can differ, since a flatter band nearby can outweigh that state.", "The rest of the states lies in shells that aren't named, such as most elements' outer s, or in no orbital, as between the atoms.", "The remaining notes are on the crystal's structure and ground state.", "In a crystal of molecules, the gap in r²SCAN+rVV10 was typically 35 to 45% narrower than by G₀W₀ in our tests."], "values": {"filled_shells": {"C 2p": {"electrons_per_atom": 2.7, "centre_eV": -5.1, "lower_mark_eV": -8.3, "upper_mark_eV": -3.3}, "H 1s": {"electrons_per_atom": 0.6, "centre_eV": -5.97, "lower_mark_eV": -10.0, "upper_mark_eV": -4.0}, "N 2p": {"electrons_per_atom": 3.6, "centre_eV": -5.05, "lower_mark_eV": -9.5, "upper_mark_eV": -0.7}, "S 3p": {"electrons_per_atom": 4.3, "centre_eV": -1.63, "lower_mark_eV": -5.7, "upper_mark_eV": -0.1}}, "shares_within_0.3_eV_of_the_valence_band_top_percent": {"S 3p": 69, "N 2p": 28, "C 2p": 1, "the rest": 2}, "shares_within_0.3_eV_of_the_conduction_band_bottom_percent": {"C 2p": 36, "N 2p": 23, "H 1s": 10, "S 3p": 9, "the rest": 23}, "shares_of_the_highest_filled_state_percent": {"S 3p": 70, "N 2p": 27, "C 2p": 1, "the rest": 2}, "shares_of_the_lowest_empty_state_percent": {"C 2p": 37, "N 2p": 21, "H 1s": 10, "S 3p": 9, "the rest": 23}}, "structure": {"cell": {"a": 6.645, "b": 9.054, "c": 9.548, "alpha": 68.32, "beta": 81.65, "gamma": 76.28}, "sites": [["C", "2i", 0.1298, 0.2677, 0.3268], ["C", "2i", 0.1684, 0.2651, 0.1676], ["C", "2i", 0.2071, 0.6731, 0.2203], ["C", "2i", 0.2187, 0.1008, 0.0044], ["C", "2i", 0.2256, 0.5555, 0.697], ["C", "2i", 0.3342, 0.0401, 0.6673], ["H", "2i", 0.0107, 0.0806, 0.1969], ["H", "2i", 0.0596, 0.3581, 0.0896], ["H", "2i", 0.0976, 0.7206, 0.5024], ["H", "2i", 0.1044, 0.187, 0.9277], ["H", "2i", 0.1547, 0.8061, 0.6202], ["H", "2i", 0.1595, 0.4575, 0.6943], ["H", "2i", 0.1877, 0.3685, 0.3316], ["H", "2i", 0.2131, 0.1558, 0.4057], ["H", "2i", 0.2268, 0.9783, 0.0069], ["H", "2i", 0.2395, 0.5456, 0.8124], ["H", "2i", 0.2618, 0.0148, 0.2323], ["H", "2i", 0.3244, 0.2866, 0.1258], ["H", "2i", 0.3699, 0.1342, 0.969], ["H", "2i", 0.3791, 0.5515, 0.6385], ["N", "2i", 0.0922, 0.7129, 0.6157], ["N", "2i", 0.1255, 0.6946, 0.3311], ["N", "2i", 0.1585, 0.1061, 0.1586], ["N", "2i", 0.2219, 0.9507, 0.6853], ["S", "2i", 0.3136, 0.6432, 0.0656], ["S", "2i", 0.4857, 0.1658, 0.6419]], "relaxed_in": "r²SCAN+rVV10", "starting_structure": "a measured one from the Crystallography Open Database"}, "ground_state": {"method": "r²SCAN+rVV10", "program": "our DFT code", "energy_above_hull_meV_per_atom": 154, "magnetic_order": "none"}, "run_times": {"this_property": ["Our DFT code, r²SCAN+rVV10 single point with density of states (52 atoms, 36 k-points, 441-point k-mesh for the density of states): 92 s on 16 vCPUs (AMD EPYC)."]}}